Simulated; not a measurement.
{"formula": "AuSbTe", "space_group": "P2_1/c", "property": "Bader charges", "method": {"name": "r²SCAN+rVV10, with Bader's analysis of the density", "program": "our DFT code", "known_error": "In our tests on over 100 crystals, our DFT code's and VASP's mean charges of an element differed by 0.01 e in the median, and by about 0.3 e at most, in perchlorates, where our DFT code's match a calculation with all the electrons."}, "notes": ["A Bader charge is not an oxidation state: in a salt it's usually smaller, and in an alloy it also counts how the atoms share the space.", "Our own script averages the atoms' charges, and gives any maximum of the density on a bond between two like atoms of a non-metal or metalloid to those atoms.", "Electrons between the atoms, as in an electride, count as an atom's unless the density has a maximum there.", "The values leave out spin–orbit coupling."], "caution": "The crystal's structure or ground state is in some doubt; see the notes after the results.", "values": {"mean_charges_e": {"Au": -0.41, "Sb": 0.52, "Te": -0.11}, "mean_basin_volumes_Å3": {"Au": 25.7, "Sb": 28.2, "Te": 33.8}}, "structure": {"cell": {"a": 6.491, "b": 8.512, "c": 6.478, "beta": 101.37}, "sites": [["Au", "4e", 0.245, 0.011, 0.2368], ["Sb", "4e", 0.3719, 0.1144, 0.6316], ["Te", "4e", 0.1647, 0.6108, 0.336]], "relaxed_in": "r²SCAN+rVV10", "starting_structure": "a calculated one from the Alexandria database"}, "ground_state": {"method": "r²SCAN+rVV10", "program": "our DFT code", "energy_above_hull_meV_per_atom": 39, "magnetic_order": "none"}, "notes_on_the_results": {"notes": ["The remaining notes are on the crystal's structure and ground state.", "The crystal lies 39 meV per atom above another structure of this formula, one from OQMD in space group C2/c.", "The ground state's bands, in r²SCAN+rVV10, touch or overlap only slightly, and that functional can close a real gap.", "Spin–orbit coupling takes the ground state's density of states at the Fermi level from 0.02 to 0.05 per eV per atom."]}, "run_times": {"this_property": ["Our DFT code, r²SCAN+rVV10 single point with Bader charges (12 atoms, 120 k-points): 24 s on 16 vCPUs (Intel Xeon)."]}}